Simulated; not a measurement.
{"material": "amorphous SiO₂/largely crystalline HfO₂ with an oxide layer of 75% Ge and 25% Sc", "family": "dipole layers between amorphous silica and largely crystalline hafnia", "design": {"dopant": "Ge", "codopant": "Sc", "share": 25}, "added_cations_1e14_per_cm2": {"Ge": 5.44, "Sc": 1.81}, "method": "Learned potentials made this structure. NEP89 quenched the two films, and PET-MAD relaxed them, and then, with every mass set to 25 u, melted the middle of the stack at 5000 K, held it at 3200 K for 4.5 ps, cooled it to 1400 K in 9 ps and then to 100 K, and relaxed it. r²SCAN at 500 eV (PAW, Γ point, dipole correction) then relaxed it for up to 12 steps, towards 0.12 eV/Å. Atoms tagged 0 stayed where the potentials put them, and those tagged 2 moved as one body. The undoped stacks' and crystalline oxides' values were calculated beforehand in the DFT code, with the same PAW files. A threshold shift is the vacuum step of a blank, which is the same stack with a layer of HfO₂, less this stack's.", "check_against_measurements": "This method missed its check: for six elements, differences between mean shifts were 0.32 V off, where 0.25 was allowed and predicting no change gives 0.44. That supports a large change's direction, and not its size. The other quantities are unchecked. No measured shift was compared for Ge. Measured with Sc alone, in other stacks: −0.05 V for a whole film of its oxide, with fixed charge taken out (Adachi et al., ECS Transactions 11(4), 157, 2007).", "limits": "There is no silicon channel, gate metal or fixed charge, and the layer was put at the interface by hand. The potentials have no explicit long-range electrostatics. PET-MAD's energies favour large dipoles more than r²SCAN's do, so it probably exaggerates differences between layers. The slab's free faces can set its gap. The melt's height is fixed by an assumed volume for each oxide, which the added thickness mostly repeats.", "note": "This is one small glass. Its step scatters from glass to glass by 0.6 to 1.2 V, depending on the layer, so only the mean of many is a prediction. A state's shares are as the DFT code divides it among the atoms, and another division would give other shares.", "zero_of_the_shifts": "The blank only adds HfO₂ to HfO₂, which should shift nothing, yet its vacuum step lies 0.26 ± 0.05 V from that of the stack with no layer, for an unknown cause. So the zero of these shifts is unsure by about that much, and those from the blank were mostly more negative than the measured ones. This layer's mean shift is negative from the blank and positive from the stack with no layer, so the calculation doesn't show which way it moves a threshold.", "threshold_shift_of_all_cells_V": {"mean": -0.176, "standard_error": 0.079, "cells": 125, "mean_from_the_stack_with_no_layer": 0.093}, "r2SCAN": {"vacuum_step_hafnia_less_silica_eV": -1.17, "slab_gap_eV": 4.142, "highest_filled_state_shares": {"O": 0.96, "Si": 0.01, "Hf": 0.03, "Ge": 0.0, "Sc": 0.0}, "lowest_empty_state_shares": {"O": 0.57, "Si": 0.05, "Hf": 0.11, "Ge": 0.26, "Sc": 0.02}, "threshold_shift_V": -0.125, "largest_force_left_eV_per_angstrom": 0.066, "dopants": {"Ge": {"effective_coordination_number": 4.09, "oxygen_bond_angstrom": 1.762, "share_of_its_oxygens_on_Si": 0.33, "share_of_its_oxygens_on_Hf": 0.48}, "Sc": {"effective_coordination_number": 5.01, "oxygen_bond_angstrom": 2.084, "share_of_its_oxygens_on_Si": 0.56, "share_of_its_oxygens_on_Hf": 0.44}}, "Si_O_Si_bridges": 42, "oxygens_on_one_Si": 13, "O_O_bonds": 0}, "structure_from_the_learned_potentials": {"cell_angstrom": [10.5, 10.5, 29.0], "elements": "O O Si O O O O Si O O O Si O O O Si O Si Si O O O O O O O Si O Si Si O O O Si O O Si O Si O Si O O O O Si O O Si O Si O O O O Si O O Si O O Si Si O O Si Si O Si Si O O O O Hf O O O O O O O O O Hf Hf O Hf Hf O O Hf O Hf O O O Hf O Hf Hf O O O O O O Hf Hf O O O Hf Hf O O Hf O Hf O O Hf O O O Hf O O O O Hf Hf O Hf O O O Hf O O O O Hf Hf O Ge Ge O O O O O O Ge O O Sc O O O Sc O Ge Ge Ge O O", "tags": "10001001100001100100101100100110101011111001100111110011100001001111001122121112221222121112211211212121222122111212121122221221111222112111212111111111111111111111111", "positions_angstrom": [[6.372, 9.035, 10.001], [10.329, 9.98, 5.572], [3.38, 1.358, 6.275], [6.757, 5.049, 8.468], [1.04, 9.263, 9.804], [6.169, 8.656, 5.771], [4.841, 9.188, 7.954], [2.42, 8.824, 10.524], [6.27, 3.074, 16.416], [3.032, 5.545, 5.346], [8.821, 7.913, 5.648], [7.364, 7.682, 6.315], [7.902, 3.769, 6.5], [8.589, 7.471, 10.402], [3.184, 2.128, 10.57], [0.332, 0.782, 6.39], [10.494, 8.426, 7.68], [4.185, 2.078, 9.288], [10.331, 9.633, 8.769], [9.469, 2.91, 8.496], [9.298, 3.884, 10.981], [4.723, 3.605, 9.096], [5.093, 5.703, 10.635], [5.39, 0.974, 9.49], [10.488, 4.592, 6.792], [1.016, 7.548, 5.381], [10.275, 3.419, 9.778], [3.54, 8.05, 6.009], [9.413, 3.357, 6.935], [4.008, 6.65, 11.396], [1.552, 3.564, 12.186], [0.295, 0.471, 7.993], [0.598, 2.133, 10.265], [10.304, 8.426, 6.05], [4.703, 7.701, 12.438], [1.853, 0.997, 5.954], [0.772, 9.931, 12.85], [6.258, 6.556, 14.595], [8.465, 0.741, 13.518], [8.156, 1.993, 12.51], [1.768, 2.135, 11.376], [9.912, 2.078, 6.068], [6.963, 6.157, 6.011], [6.741, 3.667, 10.822], [0.79, 4.618, 9.277], [3.625, 4.202, 6.113], [1.872, 6.428, 7.512], [2.057, 8.873, 12.106], [7.779, 8.472, 9.387], [3.062, 7.343, 10.249], [5.86, 4.539, 9.764], [10.093, 8.92, 12.153], [3.558, 1.579, 7.882], [3.666, 2.724, 5.423], [7.461, 10.026, 13.179], [5.089, 9.869, 9.405], [3.68, 9.788, 10.202], [4.324, 0.111, 5.808], [2.386, 6.914, 6.028], [5.187, 4.408, 6.48], [7.48, 7.823, 7.914], [9.408, 7.501, 11.837], [4.714, 9.126, 6.352], [2.556, 3.998, 7.336], [10.496, 6.265, 11.933], [7.987, 3.464, 11.847], [4.869, 2.836, 15.633], [8.869, 6.071, 15.278], [6.7, 4.818, 6.857], [1.29, 4.928, 7.748], [8.131, 7.286, 12.897], [8.814, 9.74, 9.279], [6.493, 5.731, 23.589], [1.243, 8.485, 21.829], [0.866, 10.402, 16.12], [1.235, 5.758, 21.637], [0.492, 6.612, 16.835], [5.128, 2.333, 19.047], [4.992, 1.316, 15.012], [4.747, 8.487, 21.817], [4.745, 0.512, 21.632], [6.493, 0.481, 23.585], [4.68, 4.203, 14.805], [2.99, 5.733, 23.583], [9.996, 9.605, 22.126], [8.241, 1.768, 23.222], [3.182, 4.575, 20.053], [8.242, 7.017, 23.219], [1.122, 0.28, 19.37], [10.214, 1.759, 19.754], [10.063, 0.403, 13.611], [4.743, 1.77, 23.216], [4.742, 3.236, 21.826], [3.226, 3.3, 18.4], [6.486, 4.739, 19.977], [9.993, 8.17, 23.654], [5.257, 7.22, 17.493], [8.467, 0.613, 19.598], [6.491, 8.172, 23.641], [4.52, 0.465, 19.491], [4.743, 7.022, 23.21], [9.904, 9.753, 20.004], [6.491, 2.922, 23.65], [9.678, 9.129, 16.054], [1.239, 3.233, 21.826], [9.99, 5.728, 23.589], [8.249, 8.482, 21.828], [8.32, 6.099, 19.517], [9.988, 4.352, 22.119], [9.989, 2.92, 23.646], [6.521, 7.287, 19.69], [9.937, 4.6, 19.978], [6.593, 3.56, 18.272], [2.989, 4.353, 22.119], [1.387, 4.194, 18.291], [2.996, 8.172, 23.64], [4.796, 5.907, 15.907], [9.996, 0.48, 23.598], [9.961, 3.27, 18.274], [10.276, 7.068, 19.307], [2.99, 2.921, 23.646], [2.996, 9.605, 22.115], [8.248, 0.506, 21.641], [4.744, 5.757, 21.633], [8.271, 4.791, 18.033], [1.241, 1.769, 23.218], [2.997, 0.481, 23.583], [0.996, 5.346, 14.338], [6.45, 10.028, 19.868], [7.966, 10.268, 17.803], [4.752, 6.162, 19.449], [6.493, 4.354, 22.12], [8.239, 3.229, 21.826], [1.24, 7.019, 23.218], [0.865, 9.232, 17.856], [5.073, 10.164, 17.592], [8.24, 5.756, 21.637], [1.389, 5.816, 19.54], [8.221, 1.048, 15.148], [2.952, 9.786, 20.008], [1.238, 0.51, 21.637], [8.36, 7.636, 17.95], [6.499, 9.605, 22.115], [6.54, 8.626, 18.103], [6.837, 8.994, 15.818], [10.41, 5.36, 15.711], [8.168, 10.074, 16.072], [0.391, 1.327, 17.416], [2.764, 0.024, 16.395], [4.713, 4.808, 17.857], [1.572, 0.788, 12.229], [8.085, 2.306, 18.61], [3.542, 2.721, 16.567], [10.114, 7.932, 17.667], [7.797, 4.442, 13.124], [4.526, 9.242, 14.618], [6.282, 8.582, 13.738], [2.949, 6.975, 19.274], [3.277, 6.813, 15.284], [10.154, 3.787, 16.323], [3.037, 8.093, 13.843], [2.865, 6.014, 12.438], [7.771, 5.926, 13.98], [4.413, 10.428, 15.922], [1.284, 5.236, 12.639], [1.434, 9.434, 14.306], [2.706, 1.58, 19.202]]}, "structure_after_r2SCAN": {"cell_angstrom": [10.5, 10.5, 29.0], "elements": "O O Si O O O O Si O O O Si O O O Si O Si Si O O O O O O O Si O Si Si O O O Si O O Si O Si O Si O O O O Si O O Si O Si O O O O Si O O Si O O Si Si O O Si Si O Si Si O O O O Hf O O O O O O O O O Hf Hf O Hf Hf O O Hf O Hf O O O Hf O Hf Hf O O O O O O Hf Hf O O O Hf Hf O O Hf O Hf O O Hf O O O Hf O O O O Hf Hf O Hf O O O Hf O O O O Hf Hf O Ge Ge O O O O O O Ge O O Sc O O O Sc O Ge Ge Ge O O", "tags": "10001001100001100100101100100110101011111001100111110011100001001111001122121112221222121112211211212121222122111212121122221221111222112111212111111111111111111111111", "positions_angstrom": [[6.389, 9.024, 10.0], [10.329, 9.98, 5.572], [3.38, 1.358, 6.275], [6.757, 5.049, 8.468], [1.079, 9.267, 9.753], [6.169, 8.656, 5.771], [4.841, 9.188, 7.954], [2.457, 8.796, 10.446], [6.278, 3.197, 16.093], [3.032, 5.545, 5.346], [8.821, 7.913, 5.648], [7.364, 7.682, 6.315], [7.902, 3.769, 6.5], [8.616, 7.419, 10.322], [3.213, 2.105, 10.557], [0.332, 0.782, 6.39], [10.494, 8.426, 7.68], [4.208, 2.07, 9.278], [10.331, 9.633, 8.769], [9.469, 2.91, 8.496], [9.334, 3.858, 10.966], [4.723, 3.605, 9.096], [5.143, 5.697, 10.593], [5.422, 0.972, 9.464], [10.488, 4.592, 6.792], [1.016, 7.548, 5.381], [10.305, 3.394, 9.764], [3.54, 8.05, 6.009], [9.413, 3.357, 6.935], [4.022, 6.62, 11.305], [1.558, 3.495, 12.18], [0.295, 0.471, 7.993], [0.625, 2.099, 10.227], [10.304, 8.426, 6.05], [4.704, 7.673, 12.342], [1.853, 0.997, 5.954], [0.798, 9.854, 12.743], [6.279, 6.472, 14.432], [8.484, 0.656, 13.37], [8.18, 1.911, 12.378], [1.791, 2.088, 11.343], [9.912, 2.078, 6.068], [6.963, 6.157, 6.011], [6.767, 3.636, 10.786], [0.817, 4.6, 9.277], [3.625, 4.202, 6.113], [1.872, 6.428, 7.512], [2.075, 8.806, 12.015], [7.791, 8.462, 9.378], [3.103, 7.325, 10.14], [5.882, 4.516, 9.75], [10.125, 8.847, 12.052], [3.558, 1.579, 7.882], [3.666, 2.724, 5.423], [7.504, 9.934, 13.004], [5.118, 9.867, 9.399], [3.712, 9.782, 10.193], [4.324, 0.111, 5.808], [2.386, 6.914, 6.028], [5.187, 4.408, 6.48], [7.48, 7.823, 7.914], [9.452, 7.425, 11.742], [4.714, 9.126, 6.352], [2.556, 3.998, 7.336], [10.546, 6.204, 11.799], [8.015, 3.406, 11.797], [4.869, 2.838, 15.351], [8.912, 6.039, 15.195], [6.7, 4.818, 6.857], [1.29, 4.928, 7.748], [8.188, 7.187, 12.796], [8.819, 9.738, 9.289], [6.519, 5.71, 23.336], [1.269, 8.464, 21.575], [0.905, 10.344, 15.958], [1.261, 5.736, 21.384], [0.517, 6.481, 16.8], [5.178, 2.295, 18.772], [5.049, 1.303, 14.78], [4.773, 8.466, 21.564], [4.772, 0.491, 21.379], [6.519, 0.46, 23.331], [4.57, 4.178, 14.514], [3.017, 5.712, 23.33], [10.022, 9.584, 21.873], [8.267, 1.747, 22.968], [3.205, 4.552, 19.802], [8.268, 6.996, 22.966], [1.164, 0.269, 19.164], [10.217, 1.745, 19.551], [10.086, 0.326, 13.494], [4.769, 1.749, 22.962], [4.768, 3.215, 21.573], [3.25, 3.263, 18.163], [6.514, 4.692, 19.711], [10.019, 8.149, 23.4], [5.299, 7.158, 17.277], [8.489, 0.582, 19.353], [6.517, 8.151, 23.388], [4.558, 0.446, 19.252], [4.769, 7.001, 22.957], [9.935, 9.74, 19.75], [6.517, 2.901, 23.397], [9.736, 9.017, 15.88], [1.265, 3.212, 21.573], [10.016, 5.707, 23.336], [8.275, 8.461, 21.575], [8.334, 6.05, 19.286], [10.014, 4.331, 21.866], [10.016, 2.899, 23.393], [6.536, 7.251, 19.484], [9.964, 4.567, 19.73], [6.628, 3.528, 17.992], [3.015, 4.332, 21.866], [1.412, 4.123, 18.057], [3.022, 8.15, 23.387], [4.805, 5.827, 15.711], [10.022, 0.458, 23.345], [9.982, 3.213, 18.058], [10.288, 7.065, 19.176], [3.016, 2.9, 23.393], [3.022, 9.583, 21.862], [8.274, 0.485, 21.388], [4.77, 5.736, 21.38], [8.313, 4.746, 17.791], [1.267, 1.747, 22.965], [3.023, 0.459, 23.33], [1.028, 5.403, 14.228], [6.476, 9.996, 19.636], [8.009, 10.182, 17.587], [4.767, 6.125, 19.214], [6.519, 4.332, 21.867], [8.265, 3.208, 21.573], [1.266, 6.998, 22.964], [0.94, 9.17, 17.662], [5.126, 10.132, 17.356], [8.266, 5.735, 21.384], [1.404, 5.784, 19.264], [8.22, 0.95, 14.993], [2.987, 9.763, 19.754], [1.264, 0.489, 21.384], [8.393, 7.581, 17.762], [6.525, 9.584, 21.862], [6.569, 8.566, 17.893], [6.901, 8.866, 15.616], [10.443, 5.294, 15.594], [8.224, 9.95, 15.868], [0.424, 1.272, 17.248], [2.797, 0.054, 16.192], [4.723, 4.765, 17.624], [1.613, 0.724, 12.168], [8.096, 2.242, 18.316], [3.588, 2.67, 16.339], [10.157, 7.895, 17.521], [7.848, 4.339, 13.106], [4.562, 9.217, 14.461], [6.304, 8.509, 13.589], [2.969, 6.938, 19.021], [3.29, 6.778, 15.173], [10.197, 3.678, 16.085], [3.061, 8.053, 13.742], [2.886, 5.947, 12.305], [7.82, 5.855, 13.9], [4.445, 10.442, 15.716], [1.313, 5.188, 12.543], [1.449, 9.346, 14.193], [2.751, 1.57, 19.016]]}, "run_times": ["melt and quench of 2 cells with the learned potential PET-MAD, 64 runs (167 atoms): 2,068 to 11,118 s each on 4 vCPUs (AMD EPYC, Intel Xeon).", "r²SCAN relaxation, 128 runs (167 atoms): 99 to 1,210 s each on 16 vCPUs (AMD EPYC, Intel Xeon).", "HSE06 single point, 4 runs (167 atoms): 429 to 736 s each on 16 vCPUs (AMD EPYC)."]}